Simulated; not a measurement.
{"formula": "CoCrSe4", "space_group": "P2/m", "property": "Bader charges", "method": {"name": "r²SCAN+rVV10, with Bader's analysis of the density", "program": "our DFT code", "known_error": "In our tests on over 100 crystals, our DFT code's and VASP's mean charges of an element differed by 0.01 e in the median, and by about 0.3 e at most, in perchlorates, where our DFT code's match a calculation with all the electrons."}, "notes": ["Sites are numbered by element in the order of the structure's list, and are given only where an element's atoms differ by 0.05 e or more.", "A Bader charge is not an oxidation state: in a salt it's usually smaller, and in an alloy it also counts how the atoms share the space.", "Our own script averages the atoms' charges, and gives any maximum of the density on a bond between two like atoms of a non-metal or metalloid to those atoms.", "Electrons between the atoms, as in an electride, count as an atom's unless the density has a maximum there.", "The remaining notes are on the crystal's structure and ground state.", "Without a U, r²SCAN+rVV10 can turn an insulating sulfide or selenide with moments into a metal, as r²SCAN did GaV₄S₈ in our tests, though most such metals had no gap in HSE06 either.", "r²SCAN+rVV10 can give a metal moments that are too large, or that the real one lacks, and can choose the wrong order."], "values": {"mean_charges_e": {"Co": 0.56, "Cr": 1.18, "Se": -0.43}, "charges_of_unlike_sites_e": {"Se1": -0.5, "Se2": -0.37}, "mean_basin_volumes_Å3": {"Co": 10.2, "Cr": 10.1, "Se": 23.5}}, "structure": {"cell": {"a": 5.473, "b": 3.491, "c": 5.981, "beta": 89.74}, "sites": [["Co", "1a", 0, 0, 0], ["Cr", "1f", 0, 0.5, 0.5], ["Se", "2m", 0.2572, 0, 0.6739], ["Se", "2n", 0.2408, 0.5, 0.1506]], "relaxed_in": "r²SCAN+rVV10", "starting_structure": "a calculated one from the Alexandria database"}, "ground_state": {"method": "r²SCAN+rVV10", "program": "our DFT code", "energy_above_hull_meV_per_atom": 82, "magnetic_order": "ferromagnetic"}, "run_times": {"this_property": ["Our DFT code, r²SCAN+rVV10 single point with Bader charges (6 atoms, 960 k-points, spin-polarised): 37 s on 16 vCPUs (AMD EPYC)."]}}